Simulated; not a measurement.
{"formula": "Rb2TiTeSe2", "space_group": "Cmcm", "property": "relaxed structure and formation energy", "method": {"name": "r²SCAN+rVV10", "program": "dft"}, "notes": ["A learned potential took the relaxation's first steps, and DFT finished it. No distortion of lower symmetry was looked for, except any that an order of spins or orbitals brings, so the crystal may be unstable against one.", "The values with spin–orbit coupling rest on a further run, with no atom moved. All the others leave it out.", "The hull is built from a list of measured and predicted phases of these elements, in the same method. Most of those were relaxed by a learned potential and then loosely by DFT, which in a few left the potential's cell as it was.", "In our tests the cohesive energies of 22 transition metals missed by 0.4 eV per atom on average, and a compound carries its elements' errors in proportion.", "Without spin–orbit coupling, a narrow gap in r²SCAN+rVV10 of a compound of Sb, Te, Hg or Tl can be too wide as well as too narrow."], "caution": "Some of these results are doubtful; see the notes after them.", "structure": {"cell": {"a": 12.166, "b": 9.556, "c": 6.814}, "sites": [["Rb", "8g", 0.1606, 0.1807, 0.25], ["Ti", "4c", 0, 0.5737, 0.25], ["Te", "4c", 0, 0.8446, 0.25], ["Se", "8e", 0.3594, 0, 0]], "relaxed_in": "r²SCAN+rVV10", "before_relaxation": {"source": "a guess, made by putting other elements into another crystal's structure, and relaxing or resizing it with learned potentials", "space_group": "Cmcm", "cell": {"a": 12.466, "b": 9.595, "c": 6.814}, "sites": [["Rb", "8g", 0.1625, 0.179, 0.25], ["Ti", "4c", 0, 0.5738, 0.25], ["Te", "4c", 0, 0.8438, 0.25], ["Se", "8e", 0.3622, 0, 0]]}}, "values": {"formation_energy_eV_per_atom": -1.372, "energy_above_hull_meV_per_atom": 0, "cohesive_energy_eV_per_atom": 3.79, "band_gap_eV": 0.97, "gap_is_direct": true, "least_direct_gap_eV": 0.97, "density_g_per_cm3": 4.23, "volume_Å3_per_atom": 33.01, "magnetic_order": "none", "formation_energy_with_spin_orbit_eV_per_atom": -1.37, "band_gap_with_spin_orbit_eV": 0.93, "least_direct_gap_with_spin_orbit_eV": 0.93, "dimensions_of_bonding": 3, "is_polar": false, "nearest_neighbours_Å": {"Ti–Se": 2.52, "Ti–Te": 2.59, "Rb–Se": 3.43}, "neighbours": {"Rb": "4 Se (2 at 3.43 and 2 at 3.50 Å), 4 Te (1 at 3.76, 2 at 3.93 and 1 at 4.42 Å), 3 Rb (1 at 3.91 and 2 at 4.25 Å) and 2 Ti at 4.23 and 4.25 Å", "Ti": "4 Se at 2.52 Å and 1 Te at 2.59 Å [TiSe₄Te square pyramid]", "Te": "1 Ti at 2.59 Å and 8 Rb (2 at 3.76, 4 at 3.93 and 2 at 4.42 Å)", "Se": "2 Ti at 2.52 Å (94° apart) and 4 Rb (2 at 3.43 and 2 at 3.50 Å)"}, "shortest_distances_of_other_pairs_Å": {"Ti–Ti": 3.69}, "lowest_mixture_of_other_formulas": [{"formula": "Rb2TiSe3", "space_group": "C2/c", "share_of_atoms": 0.6, "formation_energy_eV_per_atom": -1.464, "structure_is_from": "Alexandria"}, {"formula": "Rb4TiTe4", "space_group": "P2_1/c", "share_of_atoms": 0.3, "formation_energy_eV_per_atom": -1.189, "structure_is_by_analogy": true}, {"formula": "TiTeSe", "space_group": "P3m1", "share_of_atoms": 0.1, "formation_energy_eV_per_atom": -1.076, "structure_is_from": "the Materials Project"}], "energy_above_that_mixture_meV_per_atom": -29}, "notes_on_the_results": {"notes": ["Through its 1 Te and 4 Se, Ti shares edges with 2 Ti. That count leaves out Rb.", "The formation energy is relative to bcc Rb, ω-Ti (lower in r²SCAN+rVV10 than its usual form), trigonal Te and trigonal Se.", "Learned potentials relaxed some other structures of this formula and put them higher, and DFT didn't calculate them, so one may still be lower. The nearest is in space group P-1, and is estimated to lie about 35 meV per atom higher.", "The relaxed crystal is itself among the listed phases, one built by analogy with a form of Rb₂TiTeS₂.", "No moments survive from a start with parallel spins.", "The band gap is direct, at the zone-boundary point k = (1, 0, 0). Here k is in the reciprocal axes of the conventional cell."], "on_the_method": {"known_error": "On compounds with a large volume per atom in our tests, it missed measured formation enthalpies by 0.06 eV per atom and volumes by 1.7% on average. Its competing phases and elements may have used any of our builds. Put on one zero, their energies agreed within 0.13 meV per atom in nine of ten, but about one magnetic run in fifty ended in another state."}}, "run_times": {"relaxation_and_ground_state": ["The learned potential PET-MAD, first guess at the structure, which DFT may not use (12 atoms): 11 s on 4 vCPUs (AMD EPYC).", "r²SCAN+rVV10 single point, 4 runs (12 atoms): from 7 s (3×3×3 k-mesh) to 21 s (128 k-points) on 4 vCPUs (Intel Xeon), summing to 59 s.", "r²SCAN+rVV10 relaxation (12 atoms, 48 k-points, 6 steps): 13 s on 16 vCPUs (Intel Xeon).", "r²SCAN+rVV10 single point with band energies (12 atoms, 24 k-points, bands at 58 k-points): 6 s on 16 vCPUs (AMD EPYC).", "r²SCAN+rVV10 single point with band energies (12 atoms, 24 k-points, bands at 4 k-points): 15 s on 4 vCPUs (Intel Xeon).", "r²SCAN+rVV10+SOC single point with band energies (12 atoms, 3×3×3 k-mesh, bands at 10 k-points): 7 s on 16 vCPUs (AMD EPYC).", "Together these used 13 vCPU-minutes."]}}